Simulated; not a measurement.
{"formula": "CrGeWO6", "space_group": "P4_2nm", "property": "surface energy and band edges", "of": {"face": "(0 0 1)", "terminations": ["CrO2, with WO2 at 1.58 Å beneath it as cut", "GeO2, with WO2 at 1.47 Å beneath it as cut"]}, "method": {"name": "r²SCAN+U (U = 1 eV on Cr and 3 eV on W) on a slab", "program": "dft"}, "notes": ["The cut breaks 9.8 Cr–O (1.97 Å) and 9.8 Ge–O (1.90 Å) bonds per nm², for the two new faces together.", "The slab's two sides differ, so its energy and stress are their means, and any pair of numbers is in the order of the terminations.", "The slab is bare and stoichiometric. A learned potential (PET-OMat) chose its cut and starting positions, from which r²SCAN+U relaxed it, with its middle held.", "The values leave out spin–orbit coupling.", "The remaining notes are on the crystal's structure and ground state.", "The gap in r²SCAN+U may be too narrow, but a U on Mo or W can also open a gap in a crystal that is really a metal.", "The magnetic orders were compared without spin–orbit coupling, which is strong on W, and can change which is lowest.", "r²SCAN+U can choose the wrong magnetic order, or give one to a crystal that really has none."], "caution": "Some of these results are doubtful; see the notes after them.", "values": {"mean_surface_energy_J_per_m2": null, "ionisation_energy_eV": null, "electron_affinity_eV": null}, "structure": {"cell": {"a": 4.509, "c": 9.015}, "sites": [["Cr", "2a", 0, 0, 0], ["Ge", "2a", 0, 0, 0.3355], ["W", "2a", 0, 0, 0.6686], ["O", "4c", 0.1912, 0.1912, 0.4971], ["O", "4c", 0.1955, 0.1955, 0.1752], ["O", "4c", 0.204, 0.204, 0.8361]], "relaxed_in": "r²SCAN+U (U = 1 eV on Cr and 3 eV on W)", "starting_structure": "a calculated one from the Alexandria database", "slab": {"atoms": 108, "thickness_A": 27.0, "surface_cell": {"a": 4.51, "b": 9.02, "gamma": 90.0}}}, "ground_state": {"method": "r²SCAN+U", "program": "dft", "energy_above_hull_meV_per_atom": 0, "magnetic_order": "antiferromagnetic"}, "notes_on_the_results": {"notes": ["The slab, or the cell that it's set against, may not have kept the crystal's state of spins and orbitals, since the slab has under a quarter of that cell's gap. So its figures are unreliable, and none is given as a value.", "In the slab's middle, the orbitals that have a U started from the crystal's own filling. Near its faces they went on from a thinner slab's, which had started from that too. The free atoms were slightly shaken. Some or all of the outer Cr and W ions ended in another filling than the crystal's. The outer ions' other fillings weren't searched, and one may lie lower."], "on_the_method": {"known_error": "None applies, since it gives no value."}}, "run_times": {"this_property": ["The learned potential PET-OMat, first guess at the structure, which DFT may not use (18 atoms): 7 s on 4 vCPUs (AMD EPYC).", "The learned potential PET-OMat, screening and relaxations of candidate slabs, 4 runs: from 53 s (at most 96 atoms, 1 face) to 5.9 min (at most 96 atoms, 10 faces) on 16 vCPUs, summing to 15 min.", "r²SCAN+U relaxation in a fixed cell, 13 runs (spin-polarised): from 29 s (18 atoms, 96 k-points, 6 steps) to 84 min (108 atoms, 32 k-points, cell with vacuum, 27 steps) on 16 vCPUs, summing to 1.9 h.", "r²SCAN+U relaxation in a fixed cell (36 atoms, 576 k-points, spin-polarised, 7 steps): 9.6 min on 32 vCPUs (Intel Xeon).", "r²SCAN+U single point, 2 runs (18 atoms, spin-polarised): 47 s (96 k-points) and 55 s (90 k-points) on 4 vCPUs (Intel Xeon).", "r²SCAN+U single point, 15 runs (spin-polarised): from 20 s (18 atoms, 220 k-points) to 9.6 min (72 atoms, 72 k-points, cell with vacuum) on 16 vCPUs, summing to 47 min.", "r²SCAN+U single point, 2 runs (108 atoms, 72 k-points, spin-polarised, cell with vacuum): 15 to 28 min each on 32 vCPUs (Intel Xeon).", "r²SCAN+U single point with band energies, 3 runs (spin-polarised, cell with vacuum): from 5.6 min (90 atoms, 15 k-points, bands at 22 k-points) to 13 min (108 atoms, 20 k-points, bands at 17 k-points) on 16 vCPUs (Intel Xeon), summing to 28 min.", "r²SCAN+U single point with band energies (18 atoms, 75 k-points, bands at 1 k-point, spin-polarised): 38 s on 4 vCPUs (Intel Xeon).", "HSE06 single point with band energies, 2 runs (18 atoms, 75 k-points, bands at 6 k-points, spin-polarised): 51 to 76 s each on 16 vCPUs.", "PBEsol+U single point, 2 runs (18 atoms, 18 k-points, spin-polarised): 12 to 13 s each on 4 vCPUs (AMD EPYC).", "PBEsol+U search for the lowest filling of the orbitals (18 atoms, 18 k-points, spin-polarised, light settings): 60 s on 4 vCPUs (AMD EPYC).", "HSE06 single point, unfinished, 3 runs (72 atoms, spin-polarised, cell with vacuum): from 6.7 h (6 k-points) to 20 h (4 k-points) on 16 vCPUs (Intel Xeon), summing to 36 h.", "HSE06 single point (54 atoms, 6 k-points, spin-polarised, cell with vacuum): 25 min on 16 vCPUs (AMD EPYC).", "Together these used 659 vCPU-hours.", "These runs were for 4 cuts of its faces together."]}}